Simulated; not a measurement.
{"formula": "Ge2SiAs3", "space_group": "C2/m", "property": "one free layer's structure and bands, and the energy to peel it off the crystal", "method": {"name": "r²SCAN+rVV10, with HSE06 for the gap that is marked so", "program": "dft", "known_error": "In our tests its exfoliation energies lay within the wide scatter of measurements for three crystals and 35% under the one measurement for a fourth, the gaps of 11 monolayers were on average a fifth narrower than tunnelling spectra give on a substrate (which itself narrows them), and the ionisation energies of three dichalcogenides were within 0.15 eV of the usual values on a substrate, so that with the narrow gaps their affinities came out 0.4 to 0.6 eV too large, while wide-gap BN's ionisation energy was 1.5 eV too small. Those tests were all without HSE06."}, "notes": ["Here k is in the reciprocal vectors of the layer's cell.", "The layer's values leave out spin–orbit coupling.", "The layer was relaxed with about 14 Å of vacuum between its images, keeping its symmetry, and wasn't tested for distortions or unstable vibrations. Its cell is converged to about 0.3% by its stress, with any steps made between relaxations in fixed cells.", "The space group and the ground state are the bulk crystal's, as are the sizes of the errors in the later notes, though their warnings about the method hold for the layer too."], "caution": "Some of these results are doubtful; see the notes after them.", "structure": {"free_layer": {"layer_group_in_its_standard_setting": "c2/m11", "cell": {"a": 3.719, "b": 10.992, "gamma": 99.74}, "columns": ["element", "x", "y", "height_Å"], "atoms": [["Ge", 0.3202, 0.6405, -1.068], ["Ge", 0.0545, 0.109, -0.292], ["Ge", 0.9455, 0.891, 0.292], ["Ge", 0.6798, 0.3595, 1.068], ["Si", 0.68, 0.3601, -1.325], ["Si", 0.32, 0.6399, 1.325], ["As", 0.2265, 0.4531, -2.431], ["As", 0.5736, 0.1472, -1.831], ["As", 0.8852, 0.7705, -1.798], ["As", 0.1148, 0.2295, 1.798], ["As", 0.4264, 0.8528, 1.831], ["As", 0.7735, 0.5469, 2.431]], "relaxed_in": "r²SCAN+rVV10"}, "bulk_crystal": {"cell": {"a": 16.044, "b": 3.742, "c": 9.652, "beta": 104.11}, "sites": [["Ge", "4i", 0.0673, 0, 0.0931], ["Ge", "4i", 0.3684, 0, 0.5804], ["Si", "4i", 0.2604, 0, 0.7124], ["As", "4i", 0.0345, 0, 0.3311], ["As", "4i", 0.3354, 0, 0.319], ["As", "4i", 0.3435, 0, 0.9516]], "relaxed_in": "r²SCAN+rVV10", "starting_structure": "a calculated one from the Open Quantum Materials Database"}}, "values": {"exfoliation_energy_meV_per_Å2": 18.0, "exfoliation_energy_meV_per_atom": 61, "layer_band_gap_eV": 1.86, "layer_gap_is_direct": null, "layer_least_direct_gap_eV": 1.9, "layer_least_direct_gap_at": "k = (0, 0.5)", "layer_band_gap_hse06_eV": 2.23, "layer_ionisation_energy_eV": 5.58, "layer_electron_affinity_eV": 3.73, "layer_magnetic_order": "none", "layer_thickness_between_outermost_nuclei_Å": 4.86, "layer_strain_when_freed_percent": {"least": -1.0, "greatest": -0.6}, "layer_spacing_in_the_crystal_Å": 6.86, "shortest_contact_between_layers_Å": 3.58}, "ground_state": {"method": "r²SCAN+rVV10", "program": "dft", "energy_above_hull_meV_per_atom": 2, "magnetic_order": "none"}, "notes_on_the_results": {"notes": ["The layer's gap comes out indirect, with its valence top at k = (0, 0.5) and its conduction bottom at a point near k = (0.4, −0.2), but by under 0.1 eV, too little for the method to settle.", "In HSE06, by the DFT code, at the same positions and without spin–orbit coupling, the layer's gap is 2.23 eV, direct or nearly so. The crystal's gap in HSE06 is 1.20 eV.", "The shortest contact between the crystal's layers is As–As, which may be partly a chemical bond, unlike those in the van der Waals crystals of our tests.", "The remaining notes are on the crystal's structure and ground state.", "At its size, the gap in r²SCAN+rVV10 is typically 20 to 40% too narrow, by our tests, and can be under half the real one."]}, "run_times": {"this_property": ["r²SCAN+rVV10 single point, 10 runs (12 atoms, 162 k-points): 9 to 13 s each on 16 vCPUs (AMD EPYC), summing to 1.9 min.", "r²SCAN+rVV10 single point, 2 runs (12 atoms, cell with vacuum): 18 s (18 k-points) and 19 s (27 k-points) on 4 vCPUs (AMD EPYC).", "r²SCAN+rVV10 relaxation in a fixed cell, 4 runs (12 atoms, 27 k-points, cell with vacuum): from 11 s (5 steps) to 15 s (4 steps) on 16 vCPUs (AMD EPYC), summing to 53 s.", "r²SCAN+rVV10 single point with band energies, 2 runs (12 atoms, 18 k-points, cell with vacuum): 14 s (bands at 29 k-points) and 15 s (bands at 47 k-points) on 16 vCPUs (AMD EPYC).", "HSE06 single point with band energies (12 atoms, 12 k-points, bands at 2 k-points): 21 s on 32 vCPUs (AMD EPYC).", "HSE06 single point with band energies (12 atoms, 60 k-points, bands at 5 k-points): 29 s on 16 vCPUs (AMD EPYC).", "Together these used 73 vCPU-minutes."]}}